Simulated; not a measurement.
{"formula": "CsVF3", "space_group": "Pm-3m", "property": "Bader charges", "method": {"name": "r²SCAN+U (U = 1 eV on V), with Bader's analysis of the density", "program": "our DFT code", "known_error": "In our tests on over 100 crystals, our DFT code's and VASP's mean charges of an element differed by 0.01 e in the median, and by about 0.3 e at most, in perchlorates, where our DFT code's match a calculation with all the electrons."}, "notes": ["A Bader charge is not an oxidation state: in a salt it's usually smaller, and in an alloy it also counts how the atoms share the space.", "Our own script averages the atoms' charges, and gives any maximum of the density on a bond between two like atoms of a non-metal or metalloid to those atoms.", "The remaining notes are on the crystal's structure and ground state.", "In our tests on five chlorides and bromides, the gap in r²SCAN with a U was up to 1.5 eV too narrow. We have tested no fluoride, whose gap may be several eV too narrow.", "r²SCAN+U can choose the wrong magnetic order, or give one to a crystal that really has none."], "caution": "The crystal's structure or ground state is in some doubt; see the notes after the results.", "values": {"mean_charges_e": {"Cs": 0.9, "V": 1.63, "F": -0.84}, "mean_basin_volumes_Å3": {"Cs": 28.2, "V": 10.6, "F": 13.3}}, "structure": {"cell": {"a": 4.282}, "sites": [["Cs", "1a", 0, 0, 0], ["V", "1b", 0.5, 0.5, 0.5], ["F", "3c", 0, 0.5, 0.5]], "relaxed_in": "r²SCAN+U (U = 1 eV on V)", "starting_structure": "a calculated one from the Alexandria database"}, "ground_state": {"method": "r²SCAN+U", "program": "our DFT code", "energy_above_hull_meV_per_atom": 11, "magnetic_order": "antiferromagnetic"}, "notes_on_the_results": {"notes": ["The remaining notes are on the crystal's structure and ground state.", "The crystal lies 11 meV per atom above another structure of this formula, one built by analogy with a form of CsMnF₃, in space group P6_3/mmc.", "The lowest calculated mixture of competing phases rests on the fitted energy of V, with which that metal's compounds are usually off by 0.1 eV for each of its atoms, and seldom by over 0.3. Alloys and other metal-rich compounds of V are left out in r²SCAN+U, and one of them might lower the mixture."]}, "run_times": {"this_property": ["Our DFT code, r²SCAN+U single point with Bader charges (10 atoms, 6×6×6 k-mesh, spin-polarised): 26 s on 4 vCPUs (Intel Xeon)."]}}